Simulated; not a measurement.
{"formula": "Sc2Mg", "space_group": "I4/mmm", "property": "orbital make-up of the electronic states", "method": {"name": "r²SCAN, with Löwdin's projections of the states", "program": "our DFT code", "known_error": "In our tests on 61 crystals, our DFT code and VASP agreed within 0.05 eV on a centre and 1 point on a share nine times in ten, but another choice of orbitals often changes a share by 10 to 60% of itself, and typically moves a centre by 0.1 eV, or by 0.3 for an early metal's d and 0.7 for a metal's p."}, "notes": ["Our DFT code projects the states on free atoms' orbitals, made orthogonal by Löwdin's method, and our own script averages over energy, so counts and shares are approximate.", "A shell's centre is the mean energy of the middle 80% of its filled states, over all its element's atoms, and its marks are the means around their 10% and 90% points. Its count includes its share of the bonds, so a formally empty shell has one too.", "Energies are from the Fermi level, and states are counted down to −17 eV. A shell may have gaps between its marks, so its centre is a mean and needn't be a level. Weight in a distant band can pull a mark far out, and the centre too.", "Densities of states are of both spins, and are converged to about 5%, except beside narrow peaks and in dips. Those at the Fermi level are averaged over about 0.1 eV, so beside a steep edge they take in its tail.", "The rest of the states lies in shells that aren't named, such as most elements' outer s, or in no orbital, as between the atoms. Most metals' empty p shells aren't projected on, so their neighbours' counts and shares take in part of that weight.", "The d shell of Sc is wide enough to take in part of the neighbours' states, so its weight in the filled states and at the Fermi level can be too high.", "The remaining notes are on the crystal's structure and ground state.", "r²SCAN can give a metal moments that are too large, or that the real one lacks, and can choose the wrong order."], "values": {"filled_shells": {"Sc 3d": {"electrons_per_atom": 2.0, "centre_eV": -0.87, "lower_mark_eV": -2.2, "upper_mark_eV": -0.2}}, "states_at_the_fermi_level_per_eV_per_atom": 0.54, "mean_states_per_eV_per_atom_in_ranges_from_the_fermi_level": {"−1.5 to 0 eV": 0.97, "−0.3 to 0 eV": 0.78, "0 to 0.3 eV": 0.6, "0 to 1.5 eV": 1.11}, "shares_at_the_fermi_level_percent": {"Sc 3d": 71, "the rest": 29}, "states_at_the_fermi_level_per_eV_per_atom_of_its_element": {"Sc 3d": 0.57}}, "structure": {"cell": {"a": 3.318, "c": 13.139}, "sites": [["Sc", "4e", 0, 0, 0.3334], ["Mg", "2a", 0, 0, 0]], "relaxed_in": "r²SCAN", "starting_structure": "a calculated one from the Alexandria database"}, "ground_state": {"method": "r²SCAN", "program": "our DFT code", "energy_above_hull_meV_per_atom": 0, "magnetic_order": "ferromagnetic"}, "notes_on_the_results": {"notes": ["Within 1.5 eV of the Fermi level the density of states, per eV and atom and averaged over about 0.1 eV, is highest (1.70) at +1.25 eV. Within 1.5 eV of the Fermi level it is lowest (0.53) at +0.05 eV."]}, "run_times": {"this_property": ["Our DFT code, r²SCAN single point with density of states (3 atoms, 11×11×11 k-mesh, 20×20×20 k-mesh for the density of states, spin-polarised): 15 s on 16 vCPUs (AMD EPYC)."]}}